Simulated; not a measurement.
{"formula": "La3YNi2", "space_group": "C2/m", "property": "magnetic moments under pressure", "method": {"name": "r²SCAN, from cells of slightly less and more volume with the shape and atoms relaxed, at 0 K", "program": "dft", "known_error": "In our tests of r²SCAN on three strongly magnetic metals, the net moment's fall with pressure was within 12% of the measured one in two of them, but three times too small in YFe₂, and in 29 crystals whose d ln m/d ln V was 1 or more, another meta-GGA found no magnetic order in half, and typically differed by a factor of two in the rest."}, "caution": "The crystal's structure or ground state is in some doubt; see the notes after the results.", "structure": {"cell": {"a": 16.721, "b": 4.059, "c": 12.078, "beta": 125.42}, "sites": [["La", "4i", 0.0863, 0, 0.4561], ["La", "4i", 0.092, 0, 0.94], ["La", "4i", 0.3451, 0, 0.7433], ["Y", "4i", 0.3385, 0, 0.2441], ["Ni", "4i", 0.2661, 0, 0.4375], ["Ni", "4i", 0.2669, 0, 0.9488]], "relaxed_in": "r²SCAN", "starting_structure": "a calculated one from the Alexandria database"}, "values": {"log_moment_slope_with_log_volume": 2.69, "hydrostatic_bulk_modulus_GPa": 33.4}, "ground_state": {"method": "r²SCAN", "program": "dft", "energy_above_hull_meV_per_atom": 25, "magnetic_order": "ferromagnetic", "kind_of_order_is_decided_in_this_method": false}, "notes_on_the_results": {"notes": ["With 2% less and more volume (steps of 0.02 in ln V), and the shape and atoms relaxed, in the same magnetic order, the pressure changes by +0.69 and −0.65 GPa, which is a bulk modulus of 33.4 GPa. Each 1% of volume changes a by 0.44%, b by 0.17% and c by 0.37%, and the angles too.", "The integral of the spin density's size, which is 0.12 μB per atom, changes by −5.98% when squeezed and by +4.78% when stretched, so d ln m/d ln V is 2.69. The net moment changes by −0.004 and −0.006 μB per formula unit.", "The remaining notes are on the crystal's structure and ground state.", "The magnetic order is undecided, since the lowest states are too close to rank with confidence. DFT often gives a metal weak moments that the real one lacks, so this one's may not be real."]}, "run_times": {"this_property": ["r²SCAN relaxation in a fixed cell, 9 runs (12 atoms, 288 k-points, spin-polarised): from 79 s (1 step) to 5.9 min (5 steps) on 16 vCPUs, summing to 33 min."]}}